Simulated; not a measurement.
{"property": "capture of carriers at a defect's level", "host": "wurtzite GaN", "formula": "GaN", "space_group": "P6_3mc", "defect": "Sn on a site of Ga next to a vacancy of N", "symbol": "Sn_Ga–v_N", "level": "(+1/0)", "series": ["Capture at the levels of Sn_Ga–v_N in wurtzite GaN", "Capture at the (+1/0) level of Sn_Ga in wurtzite GaN, alone and with a neighbouring defect", "Capture at the (+1/0) level of v_N in wurtzite GaN, alone and with a neighbouring defect"], "method": "Every value is calculated by DFT, and not measured, in our plane-wave PAW DFT code. Each is under its method's name: the screened hybrid HSE06; DD-r²SCAN, which is r²SCAN with a share of 1/ε∞ = 0.184 of unscreened exact exchange; the middle-range hybrid HISS; or plain r²SCAN, whose gap is too narrow. The cell has 156 sites, on r²SCAN's lattice, with one mean-value k-point and smooth cutoffs centred on 480 eV (HSE06 and HISS) and 510 eV (DD-r²SCAN and r²SCAN). Each charge's start came from a search of many sites, shapes and spins in r²SCAN and HSE06, on an earlier build. HSE06 relaxed those starts. To find two states that a downhill path joins, one charge's structure is then given the other charge and relaxed. Each method relaxed both states at those spins, and followed each along the line through the minima, with closed shells kept unpolarised. Lower electronic states were searched for at both minima's structures, and not at the other points. The points take a looser SCF tolerance than the default, which moved a test's energy by under 0.2 meV. Where the carrier leaves its orbital on the defect, the difference of the two curves is extended as a straight line. Levels have Kumagai and Oba's correction (Phys. Rev. B 89, 195205), and count from that method's own band edges. The ions beyond the cell are added, as a second vibration that a point charge displaces, to the relaxation energies, Huang–Rhys factors, light, barriers and cross-sections. Cross-sections follow Alkauskas, Yan and Van de Walle (Phys. Rev. B 90, 075202), on each method's anharmonic curves. All take HSE06's electron–phonon coupling with the bands within 26 meV of the edge, uncorrected for the cell's charge, and a point charge's Sommerfeld factor at HSE06's harmonic mean mass. That analysis is by our own code. There is no spin–orbit coupling, dispersion term, vibrational entropy or narrowing of the gap by vibrations.", "lab_check": {"result": "This kind missed most of the marks that were set before it was compared with measurements. Only its levels passed. The figures are HSE06's, mostly for Si, Ge and GaN, and no gate oxide or silicon nitride was checked.", "levels": "Passed in HSE06 and DD-r²SCAN, and missed in the other two. 55 of 57 were found, and missed by 0.13 eV on average (10% of the gap), and by up to 0.67. DD-r²SCAN's missed by 0.13, HISS's by 0.18 and r²SCAN's by 0.28. Differences within a host missed by 0.14 eV, which is 90% of their mean size, though those over 0.2 eV had the right sign in 93% of pairs. The only three in oxides (Ga₂O₃ and ZnO) were all about 0.4 eV too shallow (34 to 71% of their depth). HSE06's gaps of GaN and AlN are 8% too narrow, and the other hybrids' 5 to 16% too wide. Oxides' gaps may be further off.", "relaxation_energies": "Missed. 20 were too large by 0.17 eV on average (53% of the measured mean), as an offset and not a factor, and the other hybrids' were larger still. In GaN about 0.07 eV of that comes from how the measured ones are defined. Changes within a host were good to 28%, and those over 0.1 eV had the right sign in 96% of pairs. Ten phonon energies were 37% too low, largely as they leave out the ions beyond the cell.", "light": "Missed. All 16 energies were too low, by 0.45 eV on average (17%; DD-r²SCAN's missed by 12% and HISS's by 11%) and by up to 1.3 in ZnO, though changes over 0.2 eV within a host all had the right sign. Ten widths in GaN were within 11% on average, but their order was unreliable.", "cross_sections": "Missed badly. 30 of 44 got a value. The 16 that release under three times their relaxation energy were off by a median factor of 10, and by up to 10⁵. The other 14 were off by a median factor of about 6,000, and by up to 10¹⁰ or more, nearly all too low, as were all 7 at attractive centres.", "barriers": "Missed. The cross-sections' own had a value for only 11, which missed by 0.02 eV on average, or as much as their size. Of the 16 classical barriers on the curves, 8 were under 0.1 eV, and the rest were 0.12 to 2.3 eV. So a high barrier or a small cross-section here doesn't show that the real capture is slow."}, "known_error": "A random sample, of 69 levels of 25 defects, was repeated in HSE06 in a cell about twice as large, at one k-point. In gaps over 2 eV the levels moved by 0.3% of the gap on average, the relaxation energies by 1.5% of their mean and the barriers by 5% of theirs. In narrower gaps those were 1.3%, 7% and 27%, the last mostly in a few cases. Cross-sections typically moved under twofold, but at worst by over 10⁵ (in Ge). By the later, fuller set of those repeats, about one in nine distances between the minima, and one in seven Huang–Rhys factors, moved by 10% or more. Searching 26 crossings in all coordinates changed their barriers by about 20% of their mean, and lowered 5 by over 0.1 eV. In a small cell, VASP's HSE06 repeated 172 sums of the two relaxation energies to 0.3% of their mean in the wider gaps, and to 0.5% in the narrower. In one more it ended in another electronic state, and was 55% higher. A barrier that rests on an extended curve is rough. Searching 61 defects again, with three times the random moves, found a lower state at 7 of their 183 stable charges (4%).", "definitions": "Q is the mass-weighted distance along the straight line from the higher charge's minimum (x = 0) to the lower's (x = 1). A charge's relaxation energy is its energy at the other's structure above its own minimum. Its phonon energy is from the cell's curvature along Q about that minimum, and its Huang–Rhys factor counts the phonons in its relaxation. A barrier on the curves is the least classical energy at which the two states meet, with the carrier at its band's edge. Tunnelling or a crossing off the line can make a real activation energy far lower, and a repulsive centre's field adds to it. Marcus's is (released − λ)²/4λ, for the mean relaxation energy λ, where the two are within twofold. A capture is inverted if it releases more than the final charge's relaxation energy. Light's energies are vertical ones, between the level and that band's edge. They're given where they lie in the gap and both charges keep the carrier on the defect, and don't show that it glows. A width is at half height, for a Gaussian. It takes one vibration along the line for all those in the cell, and so is narrower than they would give wherever soft and stiff ones both take part. A cross-section is for direct capture by many phonons alone, into one final structure, and is the coefficient over √(3kT/m), with the density-of-states mass. It leaves out capture through excited or hydrogen-like states, other vibrations, Auger capture and light, so a real one can be far larger. The carrier is taken to be in its band, though many oxides trap holes by themselves. A host's atom between the sites, with an empty site beside it, has sometimes just swung aside by about 1 Å, with its bonds whole. A small v is a vacancy.", "notes_with_values_in_HSE06_unless_they_name_another_method": ["Some of these results are doubtful; see the notes after them."], "band_gap_eV": {"HSE06": 3.21, "DD-r²SCAN": 3.69, "HISS": 4.06, "r²SCAN": 2.36}, "level_above_valence_band_eV": {"HSE06": 2.57, "DD-r²SCAN": 2.87, "HISS": 3.11, "r²SCAN": 2.01}, "distance_between_the_minima_u½Å": {"HSE06": 3.54, "DD-r²SCAN": 3.71, "HISS": 6.23, "r²SCAN": 3.58}, "longest_move_of_an_atom_Å": {"HSE06": 0.23, "DD-r²SCAN": 0.25, "HISS": 0.45, "r²SCAN": 0.24}, "part_of_each_relaxation_energy_from_ions_beyond_the_cell_eV": 0.14, "states": [{"charge": 1, "net_spin_μB": 1, "structure_in_HSE06": "One Sn lies 0.33 Å from a 4-fold site of Ga, with 3 N at 2.10 to 2.13 Å. A 4-fold site of N is empty, 1.64 Å from the Sn.", "relaxation_energy_eV": {"HSE06": 0.75, "DD-r²SCAN": 0.79, "HISS": 0.88, "r²SCAN": 0.7}, "phonon_energy_meV": {"HSE06": 18, "DD-r²SCAN": 18, "HISS": 15, "r²SCAN": 17}, "Huang_Rhys_factor": {"HSE06": 35.0, "DD-r²SCAN": 38.0, "HISS": 50.0, "r²SCAN": 34.0}}, {"charge": 0, "net_spin_μB": 0, "structure_in_HSE06": "One Sn lies 0.35 Å from a 4-fold site of Ga, with 3 N at 2.10 to 2.16 Å. A 4-fold site of N is empty, 1.70 Å from the Sn.", "relaxation_energy_eV": {"HSE06": 0.71, "DD-r²SCAN": 0.74, "HISS": 0.89, "r²SCAN": 0.63}, "phonon_energy_meV": {"HSE06": 22, "DD-r²SCAN": 22, "HISS": 21, "r²SCAN": 21}, "Huang_Rhys_factor": {"HSE06": 27.0, "DD-r²SCAN": 29.0, "HISS": 38.0, "r²SCAN": 24.0}}], "electron_capture": {"reaction": "Sn_Ga–v_N(+1) + e⁻ → Sn_Ga–v_N(0)", "centre": "attractive", "energy_released_eV": {"HSE06": 0.64, "DD-r²SCAN": 0.82, "HISS": 0.95, "r²SCAN": 0.35}, "barrier_rests_on_an_extended_curve_in": "DD-r²SCAN", "barrier_on_the_curves_eV": {"HSE06": 0.0, "DD-r²SCAN": 0.0, "HISS": 0.01, "r²SCAN": 0.04}, "Marcus's_barrier_eV": {"HSE06": 0.0, "DD-r²SCAN": 0.0, "HISS": 0.0, "r²SCAN": 0.04}, "emitted_light_eV": {"DD-r²SCAN": 0.08, "HISS": 0.06}, "absorbed_light_that_frees_the_carrier_eV": {"HSE06": 1.4, "DD-r²SCAN": 1.61, "HISS": 1.84, "r²SCAN": 1.06}, "direct_multiphonon_cross_section_at_300_K_cm²": {"HSE06": 3e-14, "DD-r²SCAN": 3.7e-14, "HISS": 1.4e-13, "r²SCAN": 7.1e-15}, "its_range_among_the_hybrids_in_decades": 0.7, "in_HSE06": {"coupling_eV_per_u½Å": 0.016, "coupling_taken_at": "Sn_Ga–v_N(0)", "Sommerfeld_factor_at_300_K": 7.4, "coefficient_at_300_K_cm³_per_s": 7.8e-07, "cross_section_cm²": {"150 K": 7.3e-14, "450 K": 1.7e-14}, "its_activation_energy_near_300_K_eV": -0.04}}, "hole_capture": {"reaction": "Sn_Ga–v_N(0) + h⁺ → Sn_Ga–v_N(+1)", "centre": "neutral", "energy_released_eV": {"HSE06": 2.57, "DD-r²SCAN": 2.87, "HISS": 3.11, "r²SCAN": 2.01}, "barrier_on_the_curves_eV": {"HISS": "over 2.5"}, "Marcus's_barrier_eV": {"HSE06": 1.15, "DD-r²SCAN": 1.46, "HISS": 1.39, "r²SCAN": 0.68}, "emitted_light_eV": {"HSE06": 1.82, "DD-r²SCAN": 2.08, "HISS": 2.22, "r²SCAN": 1.31}, "its_width_at_0_K_eV": {"HSE06": 0.38, "DD-r²SCAN": 0.38, "HISS": 0.37, "r²SCAN": 0.37}, "absorbed_light_that_frees_the_carrier_eV": {"DD-r²SCAN": 3.61, "HISS": 3.99}, "doubts_on_the_cross_section": "In HSE06 the capture releases over three times its relaxation energy, where one vibration gives far too little, and other routes usually take over.", "direct_multiphonon_cross_section_at_300_K_cm²": {"HSE06": "under 1e-24", "DD-r²SCAN": "under 1e-24", "HISS": "under 1e-24", "r²SCAN": 1.5e-21}, "in_HSE06": {"coupling_eV_per_u½Å": 0.011, "coupling_taken_at": "Sn_Ga–v_N(+1)", "Sommerfeld_factor_at_300_K": 1.0}}, "agreement_between_methods": {"the_level_lies": {"in the gap's upper half": "HSE06, DD-r²SCAN, HISS and r²SCAN"}, "the_lower_barrier_on_the_curves_is": {"the electron's": "HSE06, DD-r²SCAN, HISS and r²SCAN"}, "the_electron's_capture_is": {"not inverted": "HSE06 and r²SCAN", "inverted": "DD-r²SCAN and HISS"}, "the_hole's_capture_is": {"inverted": "HSE06, DD-r²SCAN, HISS and r²SCAN"}, "range_of_λ_among_the_hybrids_as_percent_of_its_mean": 19}, "atoms_in_HSE06": {"orbital_that_takes_the_carrier": "By Löwdin's projections at x = 0.5 and one k-point, which can make like atoms differ, it has 16% on Ga1 (mostly p), 16% on Ga3 (mostly p), 14% on Sn1 (mostly p), 9% on Ga2 (mostly p) and 5% on N8 (mostly p), and 6% on the half of the atoms that is furthest from the defect.", "bonds_and_near_distances_that_change_most_Å_from_+1_to_0": ["Ga1–Ga3 3.231 → 2.779", "Ga3–Ga2 3.433 → 3.280", "Ga1–Ga2 3.400 → 3.264", "Ga1–N5 1.965 → 2.076", "N7–Ga3 1.931 → 2.015", "N6–Ga3 1.925 → 1.995", "Ga4–N8 1.957 → 1.910", "N4–Ga2 1.941 → 1.984", "N8–Ga3 1.906 → 1.944"], "shortest_distances_between_a_vacancy's_neighbours_Å": ["Ga–Sn 2.90 → 2.77 (3.18 in the perfect crystal)", "Ga–Ga 3.23 → 2.78 (3.18 in the perfect crystal)", "Ga–Sn 3.05 → 3.06 (3.18 in the perfect crystal)", "Ga–Sn 3.08 → 3.07 (3.18 in the perfect crystal)", "Ga–Ga 3.40 → 3.26 (3.18 in the perfect crystal)", "Ga–Ga 3.43 → 3.28 (3.18 in the perfect crystal)"], "columns": "atom | place at x = 0, in Å from the defect's middle | move to x = 1, in Å | moments at x = 0 and 1, in μB | Bader charges likewise", "nearest_atoms": ["Sn1 | -0.64 -0.43 0.29 | 0.02 -0.10 0.07 | 0.15 0.00 | 1.24 1.25", "Ga1 | 0.61 2.35 0.29 | 0.03 -0.11 -0.19 | 0.15 0.00 | 1.31 1.13", "Ga2 | 2.25 -0.62 0.44 | -0.09 -0.01 0.01 | 0.11 0.00 | 1.41 1.40", "Ga3 | 0.62 0.51 -2.36 | 0.03 0.13 0.19 | 0.13 0.00 | 1.38 1.13", "N1 | -0.95 -2.41 -0.33 | -0.03 -0.07 0.00 | 0.04 0.00 | -1.66 -1.68", "N2 | -0.94 -0.48 2.37 | -0.03 -0.02 0.07 | 0.03 0.00 | -1.66 -1.68", "N3 | -2.50 0.43 -0.29 | 0.04 -0.02 0.02 | 0.00 0.00 | -1.65 -1.65", "N4 | 3.74 0.40 -0.27 | -0.03 -0.01 0.01 | 0.00 0.00 | -1.67 -1.67", "N5 | 0.64 2.24 2.25 | 0.00 -0.03 -0.08 | 0.00 0.00 | -1.66 -1.66", "N6 | 2.20 -0.48 -2.85 | -0.02 0.03 0.01 | 0.01 0.00 | -1.67 -1.67", "N7 | -0.95 -0.49 -2.87 | 0.05 0.03 0.04 | 0.01 0.00 | -1.68 -1.67", "N8 | 0.63 2.33 -2.93 | 0.01 0.07 -0.07 | 0.05 0.00 | -1.67 -1.69", "Ga4 | 0.63 2.30 -4.88 | 0.00 0.01 -0.02 | 0.01 0.00 | 1.69 1.69"]}, "curves_in_HSE06": {"columns": "x | Q in u½Å | the cell's energy in eV above its own minimum, of Sn_Ga–v_N(+1) | of Sn_Ga–v_N(0). Brackets mark a point that the curve leaves out, as one charge's electrons are changing their state there or before it, and a dash one that wasn't obtained.", "points": ["-2.46 | -8.72 | 2.593 | –", "-1.94 | -6.86 | 1.509 | –", "-1.23 | -4.37 | 0.558 | (1.639)", "-0.50 | -1.78 | 0.109 | (1.034)", "0.00 | 0.00 | 0.000 | 0.572", "0.25 | 0.89 | 0.034 | 0.349", "0.50 | 1.77 | 0.142 | 0.166", "0.75 | 2.66 | 0.331 | 0.044", "1.00 | 3.54 | 0.610 | 0.000", "1.45 | 5.14 | 1.370 | 0.172", "1.83 | 6.47 | 2.298 | 0.639", "2.18 | 7.72 | 3.488 | 1.447", "2.51 | 8.89 | 4.994 | 2.663"]}, "host_crystal": {"primitive_cell_Å": ["3.1839 0.0000 0.0000", "-1.5920 2.7574 0.0000", "0.0000 0.0000 5.1846"], "supercell_matrix": [[3, -1, 1], [-2, -3, 2], [1, -2, -2]], "nearest_image_Å": 12.6, "means_over_directions_in_r²SCAN": {"optical_permittivity": 5.43, "static_permittivity": 9.95, "mean_longitudinal_optical_phonon_meV": 91}, "masses_of_one_band_and_valley_in_HSE06": {"electron": {"density_of_states": 0.2, "harmonic_mean": 0.2}, "hole": {"density_of_states": 1.4, "harmonic_mean": 0.51}}}, "notes_on_the_results": {"notes_with_values_in_HSE06_unless_they_name_another_method": ["At the other charge's structure Sn_Ga–v_N(0) has a lower electronic state than the one whose values are given: by 0.07 eV in DD-r²SCAN (net spin 0 μB)."]}, "run_times": ["HSE06 relaxation and search for lower electronic states in our DFT code, 3 runs (155 atoms): 18 to 28 s each on one H200.", "HSE06 in our DFT code: both charges' relaxations, the points of both curves, and the searches for lower electronic states (155 atoms): 180 s on one H200.", "HSE06 relaxation of the perfect supercell, and band edges in the primitive cell, in our DFT code (156 atoms): 19 s on one H200.", "HSE06 electron–phonon couplings with the band edges in our DFT code (155 atoms): 105 s on one H200.", "DD-r²SCAN in our DFT code: both charges' relaxations, the points of both curves, and the searches for lower electronic states (155 atoms): 218 s on one H200.", "DD-r²SCAN relaxation of the perfect supercell, and band edges in the primitive cell, in our DFT code (156 atoms): 17 s on one H200.", "HISS in our DFT code: both charges' relaxations, the points of both curves, and the searches for lower electronic states (155 atoms): 219 s on one H200.", "HISS relaxation of the perfect supercell, and band edges in the primitive cell, in our DFT code (156 atoms): 28 s on one H200.", "r²SCAN in our DFT code: both charges' relaxations, the points of both curves, and the searches for lower electronic states (155 atoms): 1,034 s on 32 vCPUs (Intel Xeon).", "r²SCAN relaxation of the perfect supercell, and band edges in the primitive cell, in our DFT code (156 atoms): 12 s on one H200."]}